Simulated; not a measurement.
{"material": "ScAl₃ on O-terminated diamond(111)", "family": "contacts to diamond", "design": {"semiconductor": "diamond", "face": "(111)", "contact": "ScAl3", "termination": "O"}, "name": "ScAl₃ on O-terminated diamond(111)", "semiconductor": "diamond", "semiconductor_face": "(111)", "contact": "ScAl3", "contact_structure": "Cu₃Au type", "contact_space_group": "Pm-3m", "spin": "none, so any magnetic order is left out", "terminating_element": "O", "segregated_element": null, "method": "Periodic cells of alternating semiconductor and contact, each with two interfaces and its own orientation of the contact, which takes the strain. The learned potential PET-MAD chose each cell's endings and arrangement. Our DFT code then relaxed all but the semiconductor's middle in r²SCAN (PAW, 480 eV). A barrier joins r²SCAN's Fermi level to the bulk's HSE06 band edges through the electrostatic potential in that middle, with spin–orbit coupling in the valence edge. It and the interface energy are means of the cell's two interfaces. The interface energy is against the bulk semiconductor and the strained contact, whose strain energy is the learned potential's, at the chemical potentials given, which are in the middle of any range that is left free, and against the pure element for any added atoms. That with no reservoir has each cell at the potentials that favour it least, of those that the two crystals allow. A relaxation has settled once its forces are under 0.12 eV/Å and the next step promises under 0.03 eV, or once they are under 0.35 eV/Å and two steps have gained under 0.03 eV.", "check_against_measurements": {"summary": "This method failed its comparison with measurements on such contacts. Against published hole barriers of 38 contacts on bare or terminated diamond, it was 0.62 eV off (root mean square), and 0.31 eV too high on average. The difference between two contacts or terminations was 0.66 eV off, which ties with the 0.67 eV of predicting none. Compounds and interface energies are unchecked. That comparison came before terminated faces were made to keep their order, and a rerun of most of those cases was no better. The calculated gap is 5.30 eV, against a measured 5.47 (as quoted by Baumann and Nemanich, Journal of Applied Physics 83, 2072, 1998). So these values are this method's, and aren't known to be a real contact's.", "properties": {}}, "notes": ["with one cell, the barrier is that of the arrangement found, and another search could give a different one", "the interface energy includes the added atoms' binding, against their own gas or crystal, so it can be negative", "every interface is clean and at 0 K; the search lets the outer 3 to 4 Å of each crystal mix, which for a reactive metal can take up most or all of the contact, as that may be only 11 Å thick", "the search is short and can miss the lowest arrangement, and the barriers have no image lowering or band bending", "the k-mesh is shifted to leave out the zone's centre, so states at a band's very edge aren't sampled; a negative barrier means that the Fermi level lies in the band, and its size is rough", "VASP supplied the band edges' small steps from the k-mesh to the true extrema, and the spin–orbit shift", "each face has one terminating atom for each of its outer atoms, and the search favoured arrangements that keep that layer on it under the contact"], "electron_barrier_eV": 3.68, "hole_barrier_eV": 1.61, "hse06_band_gap_eV": 5.3, "interface_energy_J_per_m2": -6.75, "interface_energy_with_no_reservoir_J_per_m2": -6.46, "values_are": "means over the cells", "cells_without_a_result": 0, "barrier_standard_error_eV": 0.52, "barrier_standard_error_is": "from the 0.52 eV by which such a contact's cells usually scatter", "chemical_potentials_against_the_elements_eV": {"C": 0.0, "Sc": -0.98, "Al": -0.33}, "cells": [{"contact_face": "(100)", "contact_strains_percent": [6.7, 2.7], "area_angstrom2": 54.9, "formula": "C200Al30O20Sc12", "electron_barrier_eV": 3.68, "hole_barrier_eV": 1.61, "interface_energy_J_per_m2": -6.75, "k_mesh": [6, 2, 1], "largest_force_eV_per_angstrom": 0.327, "relaxation_settled": true, "thickest_mixed_layer_angstrom": 0.0, "contact_atoms": 42, "contact_atoms_over_3.6_angstrom_from_the_semiconductors": 30, "structure_from_the_learned_potential": {"lattice_angstrom": [[0.0, 4.361, 0.0], [-12.589, 0.0, 0.0], [2.934, 0.728, 36.394]], "species": ["Al", "Al", "Al", "Al", "Al", "Al", "Sc", "Sc", "Sc", "Al", "Al", "Al", "O", "O", "O", "O", "O", "O", "O", "O", "O", "O", "C", "C", "C", "C", "C", "C", "C", "C", "C", "C", "C", "C", "C", "C", "C", "C", "C", "C", "C", "C", "C", "C", "C", "C", "C", "C", "C", "C", "C", "C", "C", "C", "C", "C", "C", "C", "C", "C", "C", "C", "C", "C", "C", "C", "C", "C", "C", "C", "C", "C", "C", "C", "C", "C", "C", "C", "C", "C", "C", "C", "C", "C", "C", "C", "C", "C", "C", "C", "C", "C", "C", "C", "C", "C", "C", "C", "C", "C", "C", "C", "C", "C", "C", "C", "C", "C", "C", "C", "C", "C", "C", "C", "C", "C", "C", "C", "C", "C", "C", "C", "C", "C", "C", "C", "C", "C", "C", "C", "C", "C", "C", "C", "C", "C", "C", "C", "C", "C", "C", "C", "C", "C", "C", "C", "C", "C", "C", "C", "C", "C", "C", "C", "C", "C", "C", "C", "C", "C", "C", "C", "C", "C", "C", "C", "C", "C", "C", "C", "C", "C", "C", "C", "C", "C", "C", "C", "C", "C", "C", "C", "C", "C", "C", "C", "C", "C", "C", "C", "C", "C", "C", "C", "C", "C", "C", "C", "C", "C", "C", "C", "C", "C", "C", "C", "C", "C", "C", "C", "C", "C", "C", "C", "C", "C", "C", "C", "C", "C", "C", "C", "O", "O", "O", "O", "O", "O", "O", "O", "O", "O", "Al", "Al", "Al", "Sc", "Sc", "Sc", "Al", "Al", "Al", "Al", "Al", "Al", "Sc", "Sc", "Sc", "Al", "Al", "Al", "Al", "Al", "Al", "Al", "Al", "Al", "Sc", "Sc", "Sc", "Al", "Al", "Al"], "cartesian_positions_angstrom": [[-8.812, 0.952, -15.269], [-0.432, 1.175, -15.268], [-4.607, 1.177, -15.268], [-2.528, 3.339, -15.256], [-10.917, 3.214, -15.237], [-6.721, 3.216, -15.238], [-10.91, 0.996, -13.288], [-6.713, 0.995, -13.285], [-2.521, 1.197, -13.179], [-0.202, 3.045, -12.981], [-4.833, 3.05, -12.984], [-8.814, 3.48, -12.978], [-12.552, 0.092, -11.978], [-5.075, 0.095, -11.978], [-8.816, 2.069, -11.971], [-11.395, 2.267, -11.922], [-6.236, 2.272, -11.924], [-10.041, 4.305, -11.908], [-1.303, 2.18, -11.911], [-3.744, 2.175, -11.912], [-7.586, 4.3, -11.91], [-2.528, 4.288, -11.857], [-12.58, 0.023, -10.552], [-8.814, 2.152, -10.554], [-5.045, 0.025, -10.551], [-11.345, 2.196, -10.525], [-6.275, 2.197, -10.526], [-10.06, 4.348, -10.515], [-7.558, 4.344, -10.518], [-1.274, 2.186, -10.51], [-3.764, 2.182, -10.512], [-2.525, 4.35, -10.498], [-6.296, 0.731, -10.021], [-11.328, 0.728, -10.023], [-10.07, 2.898, -10.015], [-7.554, 2.894, -10.016], [-0.008, 2.92, -10.013], [-5.024, 2.92, -10.009], [-1.258, 0.73, -10.01], [-8.808, 0.719, -10.004], [-3.785, 0.731, -10.003], [-2.52, 2.908, -9.974], [-6.295, 0.728, -8.472], [-10.063, 2.9, -8.474], [-11.33, 0.728, -8.473], [-7.555, 2.899, -8.473], [-8.813, 0.724, -8.468], [-5.036, 2.911, -8.466], [-1.256, 0.729, -8.468], [-0.006, 2.915, -8.472], [-3.78, 0.728, -8.466], [-2.52, 2.906, -8.452], [-11.327, 3.632, -7.966], [-8.809, 3.631, -7.956], [-10.072, 1.452, -7.956], [-12.588, 1.457, -7.958], [-6.296, 3.634, -7.961], [-7.554, 1.451, -7.956], [-5.037, 1.452, -7.954], [-3.781, 3.637, -7.95], [-1.26, 3.637, -7.948], [-2.519, 1.453, -7.949], [-11.33, 3.634, -6.422], [-8.812, 3.632, -6.416], [-10.075, 1.453, -6.416], [-12.588, 1.454, -6.417], [-7.554, 1.456, -6.416], [-5.034, 1.454, -6.412], [-6.297, 3.63, -6.418], [-3.778, 3.636, -6.414], [-1.26, 3.637, -6.413], [-2.521, 1.454, -6.412], [-7.554, 0.002, -5.906], [-8.814, 2.179, -5.903], [-11.334, 2.182, -5.906], [-6.294, 2.176, -5.9], [-10.074, 4.359, -5.902], [-3.777, 2.184, -5.9], [-5.038, 4.359, -5.903], [-12.59, 4.36, -5.904], [-2.519, 4.363, -5.904], [-1.261, 2.182, -5.904], [-8.818, 2.18, -4.362], [-6.294, 2.181, -4.36], [-7.554, 4.357, -4.366], [-11.33, 2.178, -4.368], [-10.07, 0.001, -4.361], [-3.779, 2.179, -4.362], [-2.515, 4.36, -4.367], [-12.592, 0.001, -4.364], [-5.039, 0.003, -4.366], [-1.256, 2.188, -4.366], [-3.776, 0.723, -3.852], [-5.036, 2.911, -3.852], [-1.26, 0.735, -3.853], [-2.518, 2.907, -3.852], [-11.332, 0.725, -3.852], [0.003, 2.909, -3.853], [-8.81, 0.726, -3.852], [-10.076, 2.908, -3.851], [-6.296, 0.726, -3.852], [-7.556, 2.902, -3.851], [-3.777, 0.727, -2.313], [-5.036, 2.907, -2.313], [-1.259, 0.727, -2.313], [-2.518, 2.907, -2.313], [-11.33, 0.727, -2.313], [0.0, 2.907, -2.313], [-8.812, 0.727, -2.313], [-10.071, 2.907, -2.313], [-6.294, 0.727, -2.313], [-7.553, 2.907, -2.313], [-2.518, 1.454, -1.799], [-3.777, 3.634, -1.799], [0.0, 1.454, -1.799], [-1.259, 3.634, -1.799], [-10.071, 1.454, -1.799], [-11.33, 3.634, -1.799], [-7.553, 1.454, -1.799], [-8.812, 3.634, -1.799], [-5.036, 1.454, -1.799], [-6.294, 3.634, -1.799], [-2.518, 1.454, -0.257], [-3.777, 3.634, -0.257], [0.0, 1.454, -0.257], [-1.259, 3.634, -0.257], [-10.071, 1.454, -0.257], [-11.33, 3.634, -0.257], [-7.553, 1.454, -0.257], [-8.812, 3.634, -0.257], [-5.036, 1.454, -0.257], [-6.294, 3.634, -0.257], [-1.259, 2.18, 0.257], [-2.518, 4.361, 0.257], [-11.33, 2.18, 0.257], [0.0, 4.361, 0.257], [-8.812, 2.18, 0.257], [-10.071, 4.361, 0.257], [-6.294, 2.18, 0.257], [-7.553, 4.361, 0.257], [-3.777, 2.18, 0.257], [-5.036, 4.361, 0.257], [-1.259, 2.18, 1.799], [-2.518, 4.361, 1.799], [-11.33, 2.18, 1.799], [0.0, 4.361, 1.799], [-8.812, 2.18, 1.799], [-10.071, 4.361, 1.799], [-6.294, 2.18, 1.799], [-7.553, 4.361, 1.799], [-3.777, 2.18, 1.799], [-5.036, 4.361, 1.799], [0.0, 2.907, 2.313], [-1.259, 0.727, 2.313], [-10.071, 2.907, 2.313], [-11.33, 0.727, 2.313], [-7.553, 2.907, 2.313], [-8.812, 0.727, 2.313], [-5.036, 2.907, 2.313], [-6.294, 0.727, 2.313], [-2.518, 2.907, 2.313], [-3.777, 0.727, 2.313], [-0.003, 2.907, 3.85], [-1.259, 0.728, 3.852], [-10.071, 2.911, 3.852], [-11.331, 0.729, 3.852], [-7.556, 2.904, 3.851], [-8.815, 0.73, 3.853], [-5.035, 2.91, 3.85], [-6.291, 0.731, 3.852], [-2.516, 2.901, 3.851], [-3.778, 0.729, 3.853], [-1.261, 3.635, 4.362], [-8.812, 3.635, 4.363], [-6.298, 3.635, 4.36], [-5.035, 1.459, 4.366], [-7.555, 1.451, 4.365], [-3.773, 3.635, 4.364], [-2.517, 1.451, 4.368], [-11.332, 3.633, 4.364], [-10.073, 1.458, 4.369], [-12.588, 1.455, 4.368], [-1.261, 3.639, 5.901], [-6.292, 3.64, 5.899], [-5.04, 1.458, 5.902], [-2.515, 1.452, 5.904], [-8.813, 3.638, 5.904], [-7.552, 1.455, 5.903], [-3.78, 3.637, 5.904], [-11.331, 3.636, 5.905], [-12.591, 1.455, 5.906], [-10.074, 1.454, 5.915], [-3.776, 2.181, 6.415], [-5.042, 0.007, 6.423], [-7.549, 0.004, 6.417], [-1.26, 2.183, 6.423], [-6.297, 2.186, 6.421], [-0.001, 0.006, 6.421], [-2.517, 0.0, 6.425], [-10.074, 4.354, 6.425], [-11.336, 2.184, 6.431], [-8.809, 2.182, 6.431], [-3.783, 2.18, 7.947], [-7.552, 0.012, 7.952], [-0.008, 0.009, 7.955], [-5.044, 0.007, 7.96], [-6.289, 2.189, 7.959], [-2.513, 0.006, 7.959], [-1.265, 2.191, 7.96], [-10.076, 4.348, 7.955], [-11.328, 2.181, 7.984], [-8.811, 2.179, 7.982], [-3.777, 0.714, 8.46], [-8.822, 0.712, 8.463], [-5.028, 2.912, 8.467], [-2.532, 2.91, 8.459], [-11.328, 0.713, 8.466], [-0.018, 2.927, 8.471], [-7.537, 2.927, 8.466], [-6.307, 0.752, 8.495], [-1.254, 0.753, 8.492], [-10.067, 2.887, 8.51], [-3.781, 0.654, 9.823], [-8.839, 0.653, 9.859], [-11.302, 0.655, 9.862], [-5.001, 2.899, 9.869], [-0.06, 2.989, 9.869], [-7.488, 2.99, 9.866], [-2.557, 2.901, 9.863], [-6.332, 0.814, 9.922], [-1.217, 0.811, 9.919], [-10.072, 2.788, 9.934], [-6.091, 3.775, 10.935], [-1.459, 3.77, 10.93], [-10.072, 4.206, 10.933], [-3.777, 1.926, 11.14], [-7.972, 1.721, 11.23], [-12.173, 1.72, 11.234], [-7.982, 3.943, 13.179], [-12.174, 3.945, 13.18], [-3.79, 4.071, 13.199], [-5.87, 1.913, 13.211], [-1.692, 1.921, 13.213], [-10.075, 1.678, 13.214], [-3.784, 1.85, 15.196], [-12.172, 1.801, 15.18], [-7.98, 1.79, 15.177], [-5.88, 4.01, 15.155], [-1.688, 4.021, 15.149], [-10.074, 3.967, 15.165], [-3.786, 4.004, 17.174], [-12.176, 4.004, 17.16], [-7.981, 3.977, 17.168], [-5.886, 1.81, 17.168], [-1.684, 1.854, 17.167], [-10.07, 1.808, 17.169], [-3.785, 1.8, 19.157], [-12.175, 1.849, 19.14], [-7.976, 1.79, 19.162], [-5.881, 3.966, 19.18], [-1.682, 4.017, 19.19], [-10.078, 4.009, 19.188]]}, "structure_relaxed_in_r2scan": {"lattice_angstrom": [[0.0, 4.361, 0.0], [-12.589, 0.0, 0.0], [2.933, 0.736, 36.557]], "species": ["Al", "Al", "Al", "Al", "Al", "Al", "Sc", "Sc", "Sc", "Al", "Al", "Al", "O", "O", "O", "O", "O", "O", "O", "O", "O", "O", "C", "C", "C", "C", "C", "C", "C", "C", "C", "C", "C", "C", "C", "C", "C", "C", "C", "C", "C", "C", "C", "C", "C", "C", "C", "C", "C", "C", "C", "C", "C", "C", "C", "C", "C", "C", "C", "C", "C", "C", "C", "C", "C", "C", "C", "C", "C", "C", "C", "C", "C", "C", "C", "C", "C", "C", "C", "C", "C", "C", "C", "C", "C", "C", "C", "C", "C", "C", "C", "C", "C", "C", "C", "C", "C", "C", "C", "C", "C", "C", "C", "C", "C", "C", "C", "C", "C", "C", "C", "C", "C", "C", "C", "C", "C", "C", "C", "C", "C", "C", "C", "C", "C", "C", "C", "C", "C", "C", "C", "C", "C", "C", "C", "C", "C", "C", "C", "C", "C", "C", "C", "C", "C", "C", "C", "C", "C", "C", "C", "C", "C", "C", "C", "C", "C", "C", "C", "C", "C", "C", "C", "C", "C", "C", "C", "C", "C", "C", "C", "C", "C", "C", "C", "C", "C", "C", "C", "C", "C", "C", "C", "C", "C", "C", "C", "C", "C", "C", "C", "C", "C", "C", "C", "C", "C", "C", "C", "C", "C", "C", "C", "C", "C", "C", "C", "C", "C", "C", "C", "C", "C", "C", "C", "C", "C", "C", "C", "C", "C", "C", "O", "O", "O", "O", "O", "O", "O", "O", "O", "O", "Al", "Al", "Al", "Sc", "Sc", "Sc", "Al", "Al", "Al", "Al", "Al", "Al", "Sc", "Sc", "Sc", "Al", "Al", "Al", "Al", "Al", "Al", "Al", "Al", "Al", "Sc", "Sc", "Sc", "Al", "Al", "Al"], "cartesian_positions_angstrom": [[-8.815, 0.99, -15.305], [-0.436, 1.116, -15.312], [-4.596, 1.118, -15.31], [-2.518, 3.346, -15.326], [-10.913, 3.191, -15.274], [-6.712, 3.196, -15.271], [-10.911, 0.983, -13.296], [-6.716, 0.983, -13.292], [-2.517, 1.214, -13.189], [-0.152, 3.033, -12.979], [-4.882, 3.034, -12.979], [-8.815, 3.48, -12.976], [-12.551, 0.087, -11.984], [-5.073, 0.089, -11.985], [-8.812, 2.065, -11.978], [-11.38, 2.258, -11.925], [-6.244, 2.259, -11.925], [-10.036, 4.302, -11.914], [-1.286, 2.189, -11.929], [-3.751, 2.188, -11.927], [-7.591, 4.3, -11.914], [-2.521, 4.288, -11.884], [-12.582, 0.013, -10.566], [-8.811, 2.155, -10.569], [-5.04, 0.018, -10.568], [-11.341, 2.19, -10.53], [-6.28, 2.191, -10.53], [-10.062, 4.349, -10.524], [-7.56, 4.347, -10.524], [-1.264, 2.188, -10.528], [-3.772, 2.187, -10.525], [-2.514, 4.355, -10.528], [-6.292, 0.725, -10.036], [-11.332, 0.724, -10.035], [-10.067, 2.9, -10.026], [-7.555, 2.897, -10.022], [-0.003, 2.916, -10.024], [-5.032, 2.921, -10.023], [-1.253, 0.733, -10.026], [-8.811, 0.719, -10.015], [-3.776, 0.73, -10.026], [-2.517, 2.911, -10.007], [-6.296, 0.725, -8.487], [-10.068, 2.904, -8.484], [-11.324, 0.727, -8.485], [-7.556, 2.898, -8.478], [-8.813, 0.725, -8.479], [-5.031, 2.915, -8.48], [-1.254, 0.729, -8.481], [-0.005, 2.915, -8.482], [-3.782, 0.728, -8.48], [-2.515, 2.905, -8.476], [-11.33, 3.632, -7.973], [-8.812, 3.633, -7.97], [-10.068, 1.456, -7.966], [-12.584, 1.456, -7.969], [-6.295, 3.632, -7.969], [-7.554, 1.447, -7.966], [-5.039, 1.456, -7.965], [-3.773, 3.634, -7.959], [-1.259, 3.637, -7.958], [-2.518, 1.454, -7.96], [-11.332, 3.636, -6.43], [-8.811, 3.632, -6.428], [-10.071, 1.453, -6.425], [-12.588, 1.454, -6.426], [-7.554, 1.452, -6.425], [-5.033, 1.453, -6.421], [-6.29, 3.634, -6.425], [-3.774, 3.635, -6.42], [-1.26, 3.637, -6.418], [-2.514, 1.452, -6.419], [-7.551, -0.003, -5.912], [-8.812, 2.181, -5.907], [-11.33, 2.182, -5.911], [-6.294, 2.179, -5.91], [-10.071, 4.359, -5.913], [-3.773, 2.18, -5.906], [-5.032, 4.359, -5.904], [-12.589, 4.362, -5.908], [-2.518, 4.362, -5.902], [-1.256, 2.182, -5.908], [-8.814, 2.185, -4.365], [-6.292, 2.179, -4.368], [-7.555, 4.36, -4.37], [-11.33, 2.177, -4.369], [-10.068, 0.002, -4.37], [-3.776, 2.179, -4.364], [-2.515, 4.36, -4.363], [-12.588, -0.001, -4.367], [-5.039, 0.003, -4.362], [-1.259, 2.182, -4.367], [-3.775, 0.724, -3.854], [-5.034, 2.908, -3.854], [-1.256, 0.728, -3.854], [-2.517, 2.907, -3.852], [-11.329, 0.723, -3.854], [0.001, 2.906, -3.854], [-8.81, 0.73, -3.855], [-10.075, 2.91, -3.854], [-6.3, 0.727, -3.853], [-7.55, 2.906, -3.855], [-3.777, 0.727, -2.313], [-5.036, 2.907, -2.313], [-1.259, 0.727, -2.313], [-2.518, 2.907, -2.313], [-11.33, 0.727, -2.313], [0.0, 2.907, -2.313], [-8.812, 0.727, -2.313], [-10.071, 2.907, -2.313], [-6.294, 0.727, -2.313], [-7.553, 2.907, -2.313], [-2.518, 1.454, -1.799], [-3.777, 3.634, -1.799], [0.0, 1.454, -1.799], [-1.259, 3.634, -1.799], [-10.071, 1.454, -1.799], [-11.33, 3.634, -1.799], [-7.553, 1.454, -1.799], [-8.812, 3.634, -1.799], [-5.036, 1.454, -1.799], [-6.294, 3.634, -1.799], [-2.518, 1.454, -0.257], [-3.777, 3.634, -0.257], [0.0, 1.454, -0.257], [-1.259, 3.634, -0.257], [-10.071, 1.454, -0.257], [-11.33, 3.634, -0.257], [-7.553, 1.454, -0.257], [-8.812, 3.634, -0.257], [-5.036, 1.454, -0.257], [-6.294, 3.634, -0.257], [-1.259, 2.18, 0.257], [-2.518, 4.361, 0.257], [-11.33, 2.18, 0.257], [0.0, 4.361, 0.257], [-8.812, 2.18, 0.257], [-10.071, 4.361, 0.257], [-6.294, 2.18, 0.257], [-7.553, 4.361, 0.257], [-3.777, 2.18, 0.257], [-5.036, 4.361, 0.257], [-1.259, 2.18, 1.799], [-2.518, 4.361, 1.799], [-11.33, 2.18, 1.799], [0.0, 4.361, 1.799], [-8.812, 2.18, 1.799], [-10.071, 4.361, 1.799], [-6.294, 2.18, 1.799], [-7.553, 4.361, 1.799], [-3.777, 2.18, 1.799], [-5.036, 4.361, 1.799], [0.0, 2.907, 2.313], [-1.259, 0.727, 2.313], [-10.071, 2.907, 2.313], [-11.33, 0.727, 2.313], [-7.553, 2.907, 2.313], [-8.812, 0.727, 2.313], [-5.036, 2.907, 2.313], [-6.294, 0.727, 2.313], [-2.518, 2.907, 2.313], [-3.777, 0.727, 2.313], [-0.0, 2.909, 3.856], [-1.26, 0.73, 3.853], [-10.068, 2.907, 3.856], [-11.332, 0.729, 3.855], [-7.552, 2.902, 3.854], [-8.813, 0.727, 3.856], [-5.038, 2.912, 3.855], [-6.294, 0.728, 3.854], [-2.52, 2.91, 3.852], [-3.777, 0.729, 3.852], [-1.262, 3.637, 4.368], [-8.808, 3.633, 4.368], [-6.298, 3.637, 4.371], [-5.035, 1.456, 4.361], [-7.554, 1.449, 4.37], [-3.777, 3.639, 4.367], [-2.52, 1.456, 4.361], [-11.327, 3.635, 4.367], [-10.072, 1.452, 4.368], [-12.59, 1.455, 4.366], [-1.256, 3.639, 5.908], [-6.292, 3.637, 5.911], [-5.04, 1.46, 5.9], [-2.517, 1.461, 5.9], [-8.814, 3.633, 5.908], [-7.556, 1.454, 5.911], [-3.781, 3.639, 5.908], [-11.334, 3.633, 5.909], [-12.591, 1.458, 5.906], [-10.071, 1.452, 5.914], [-3.779, 2.184, 6.413], [-5.04, 0.01, 6.422], [-7.554, 0.0, 6.416], [-1.261, 2.183, 6.418], [-6.296, 2.182, 6.42], [-0.001, 0.008, 6.418], [-2.515, 0.008, 6.412], [-10.073, 4.352, 6.418], [-11.332, 2.18, 6.425], [-8.812, 2.182, 6.428], [-3.772, 2.184, 7.952], [-7.55, 0.007, 7.954], [0.001, 0.006, 7.955], [-5.043, 0.011, 7.963], [-6.292, 2.188, 7.961], [-2.514, 0.009, 7.955], [-1.265, 2.188, 7.959], [-10.075, 4.348, 7.955], [-11.338, 2.175, 7.976], [-8.822, 2.178, 7.98], [-3.777, 0.721, 8.469], [-8.821, 0.71, 8.46], [-5.027, 2.915, 8.464], [-2.525, 2.919, 8.471], [-11.323, 0.712, 8.466], [-0.018, 2.922, 8.469], [-7.544, 2.919, 8.463], [-6.304, 0.748, 8.501], [-1.249, 0.745, 8.493], [-10.082, 2.888, 8.514], [-3.78, 0.66, 9.827], [-8.846, 0.653, 9.851], [-11.3, 0.65, 9.856], [-5.009, 2.913, 9.866], [-0.057, 2.987, 9.862], [-7.499, 2.982, 9.856], [-2.546, 2.915, 9.872], [-6.328, 0.822, 9.916], [-1.218, 0.817, 9.91], [-10.074, 2.794, 9.931], [-6.142, 3.765, 10.909], [-1.415, 3.767, 10.913], [-10.07, 4.209, 10.928], [-3.78, 1.943, 11.139], [-7.986, 1.719, 11.224], [-12.16, 1.719, 11.224], [-7.972, 3.928, 13.211], [-12.174, 3.933, 13.211], [-3.781, 4.08, 13.26], [-5.869, 1.851, 13.245], [-1.695, 1.854, 13.245], [-10.07, 1.726, 13.25], [-3.783, 1.847, 15.277], [-12.175, 1.794, 15.241], [-7.971, 1.786, 15.249], [-5.879, 3.997, 15.224], [-1.683, 4.004, 15.222], [-10.074, 3.966, 15.208], [-3.783, 3.996, 17.269], [-12.171, 3.996, 17.227], [-7.976, 3.969, 17.249], [-5.879, 1.806, 17.26], [-1.683, 1.829, 17.247], [-10.073, 1.807, 17.238], [-3.779, 1.793, 19.257], [-12.172, 1.848, 19.216], [-7.981, 1.786, 19.249], [-5.879, 3.966, 19.291], [-1.683, 4.004, 19.273], [-10.075, 3.997, 19.272]]}}], "notes_on_the_results": {"notes": ["the search could add or remove atoms at the chemical potentials given, as if from a reservoir, and the interface energy includes what that gained; had the two crystals been their only source, with pure elements left over, the same cells would give −6.46 J/m², or less if those elements reacted in turn"]}, "run_times": ["structure search with the learned potential PET-MAD (262 atoms): 3,025 s on 16 vCPUs (AMD EPYC).", "r²SCAN relaxation in our DFT code (262 atoms): 518 s on 16 vCPUs (Intel Xeon).", "r²SCAN single point in our DFT code (262 atoms): 354 s on 16 vCPUs (AMD EPYC)."]}